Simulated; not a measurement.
{"series": "Guests put into the same voids of amorphous TiSi, in which only the guest changes", "guest": "Re", "host": "amorphous TiSi", "what": "One extra Re atom, put in turn into each cell's roomiest void and the roomiest that lies 4.5 Å or more from that, and the lowest way that was found out of the place in which it comes to rest. That can be the site of a host atom, which it has pushed away. These are single hops, often uphill or with neighbours moving too, and not a path across the film.", "method": "Plane-wave PAW DFT in our DFT code, in neutral cells at the host's own lattice, with a Gaussian smearing of 0.1 eV and no vibrational terms. r²SCAN relaxed the atoms to about 0.025 eV/Å, and ran climbing-image elastic bands to 0.06, at the one k-point (¼, ¼, ¼) and without the program's default test that a top has only one unstable direction. Its energies are single points with a search for lower electronic states, on a shifted 2×2×2 mesh, with a smooth cutoff centred on 510 eV, and are extrapolated to no smearing. PBEsol and RPBE have the same structures, scaled to the host's volume in that functional, with no relaxation or search of their own, so a very low barrier can come out negative. They start from r²SCAN's state, or for a foreign guest from V to Ni afresh, with a moment on it.", "search": "The learned potential PET-MAD-S 1.6 let the guest fall, up to six times, to any lower state that it found within 2 Å or behind a barrier under 0.3 eV. It then pulled it in up to 16 directions until it rested in a well 2 Å or more away, and relaxed up to six of those paths. r²SCAN ran up to four of the lowest. From r²SCAN's start, another learned potential then made bands to up to 32 points around the guest, and r²SCAN ran up to three of the lowest. Where r²SCAN met a lower start, both searches proposed again from there, for up to six rounds in all. r²SCAN's lowest band from the last start that moves the guest 1.8 Å or more is given, with any that ends in a well preferred.", "definitions": "The solution energy is the cell's with the guest, less the host's and that of an atom of the guest's element. Where the host relaxed to a lower state once the guest was taken out, that state is the reference (host_settled_by_eV). The barrier is the path's top over its start, and the top over the element is the sum of those two. Any settling of the glass along the path counts in its top and end. An element's reference is its crystal, relaxed in each functional: hexagonal close-packed Re. A rate is (kT/h) exp(−barrier/kT), with that prefactor assumed, for a guest that is already at the start. It ignores the hop back, and so is no rate of diffusion. Neighbours lie within 0.45 Å of the sum of the two covalent radii. Charges and volumes are Bader's, and are null where the program warned of unstable basins at or beside the guest, and for Be, whose charges proved erratic. Moments are Hirshfeld's, and in a host that is otherwise no magnet a small one on the cell alone may be an artefact. atoms_near lists those within 3.6 Å of the guest, by their x, y and z from it in Å. band is at the one k-point, and gives each image's distance of the guest from its start in Å, and its energy in eV. Of the other bands, an unfinished one was usually stopped as too high, so its top is no saddle, and one to no well ends under 0.05 eV below its top. band's_warnings are the program's own codes. estimated_change_at_a_relaxed_volume_eV comes from the pressures and the bulk modulus, and isn't included in any value.", "lab_check": "This missed its check. It rests on three loose measurements of Cu's activation energy, with a mark of 25% on average. The last probably includes the energy of solution, and our mean top over the element is 58% under it. We found no value that we could use for amorphous Ta–N, Ta–Si–N, Ti–Si–N, W–N or a carbide. In 32 scored cases in metallic glasses the same barrier was on average 53% off, and too low in all. So these single hops' barriers and rates shouldn't be taken for those of long-range diffusion. No solution energy was checked.", "known_errors": "Sites differ, so in nitrides and carbides a case's mean solution energy has a standard error of about 0.24 eV (34% of its typical size), and its mean barrier one of 0.23 eV (18%). In other hosts those are 0.16 eV (26%) and 0.18 eV (16%). A missed path leaves a barrier too high, and a missed site leaves a solution energy too high and usually its barrier too low. A settling of the glass that no run exposed counts as binding, and leaves a solution energy too low. The later rounds of the search lowered the first round's top by over 0.1 eV in 161 of 791 voids. In 5% of hops the motion across the top is chiefly the host's, so the barrier of the guest's own step may differ. In 15 cases, a search twice as hard from another seed moved 90 solution energies by a mean of 0.24 eV (31% of their mean size): 22 down and 14 up by over 0.1 eV, and at worst by 2.0. It moved 88 barriers by a mean of 0.29 eV (22% of their mean size): 22 down and 24 up by over 0.1 eV, and at worst by 2.5. It moved those 15 cases' mean barriers by a mean of 0.16 eV (12% of their mean size). Going from the one k-point to the mesh moved 1309 barriers of voids and vacancies by a mean of 0.05 eV (5% of their mean size), and a 3×3×3 mesh then moved 16 voids' barriers by a mean of 0.02 eV (1% of their mean size). VASP's r²SCAN, on the same structures, differed from 23 barriers by a mean of 0.005 eV (0.5% of their mean size). The test of a top's order left 13 voids' barriers unchanged, 12 of them in metallic glasses. Three more, in trial cells of nitrides, gave no comparison, as the repeat found a lower start. No larger cell was tried.", "the_host": {"cells": "3 periodic cells with no surface, chosen from four or five for a low energy and no strong Bragg peak, though so small a cell can be partly ordered or demixed. Learned potentials quenched them from the melt (NEP89, under 1 GPa, at about 2, 10 and 30 K/ps). The learned PET-MAD-S 1.6 annealed each briefly and kept whichever of 450 or more local disturbances, swaps of unlike atoms among them, lowered it, and r²SCAN relaxed it to about zero stress. Such a glass can still settle further, and a deposited film can be more porous, less pure or crystalline.", "atoms_in_a_cell": {"Si": 54, "Ti": 54}, "in_r²SCAN_without_spin": {"density_g_cm3": 4.21, "one_cell's_rough_bulk_modulus_GPa": 140, "states_at_the_Fermi_level_per_eV_and_atom": 0.58, "mean_Bader_charges_e": {"Si": -1.16, "Ti": 1.16}}}, "over_the_voids": {"solution_energy_eV": {"count": 6, "mean": {"PBEsol": 0.1, "RPBE": 0.06}, "r²SCAN's_range": [-0.42], "r²SCAN's_standard_error": 0.21, "methods'_agreement_beyond_0.05_eV": {"on_each_member's_sign": {"agree": 5, "disagree": 0, "too_close_to_tell": 1}, "on_each_pair's_order": {"agree": 11, "disagree": 0, "too_close_to_tell": 4}}}, "barrier_eV": {"count": 6, "mean": {"r²SCAN": 1.41, "PBEsol": 1.43, "RPBE": 1.34}, "r²SCAN's_range": [1.93], "r²SCAN's_standard_error": 0.15, "methods'_agreement_beyond_0.05_eV": {"on_each_member's_sign": {"agree": 6, "disagree": 0}, "on_each_pair's_order": {"agree": 14, "disagree": 0, "too_close_to_tell": 1}}}, "top_over_the_element_eV": {"count": 6, "mean": {"r²SCAN": 1.4, "PBEsol": 1.53, "RPBE": 1.41}, "r²SCAN's_range": [0.72], "r²SCAN's_standard_error": 0.24, "methods'_agreement_beyond_0.05_eV": {"on_each_member's_sign": {"agree": 6, "disagree": 0}, "on_each_pair's_order": {"agree": 13, "disagree": 1, "too_close_to_tell": 1}}}}, "voids": [{"cell": 1, "solution_energy_eV": {"r²SCAN": -0.42, "PBEsol": -0.27, "RPBE": -0.32}, "barrier_eV": {"r²SCAN": 1.15, "PBEsol": 1.07, "RPBE": 1.09}, "top_over_the_element_eV": {"r²SCAN": 0.72, "PBEsol": 0.8, "RPBE": 0.78}, "end_over_start_eV": {"r²SCAN": 0.5, "PBEsol": 0.47, "RPBE": 0.5}, "log10_of_the_hop's_rate_per_s": {"100 °C": {"r²SCAN": -2.6, "PBEsol": -1.6, "RPBE": -1.8, "spread": 1.0}, "400 °C": {"r²SCAN": 4.6, "PBEsol": 5.1, "RPBE": 5.0, "spread": 0.5}}, "host_settled_by_eV": {"r²SCAN": 0.14}, "in_r²SCAN": {"start's_distance_from_the_void_Å": 1.0, "at_the_start": {"neighbours": {"Si": {"count": 6, "shortest_Å": 2.39, "mean_Å": 2.57}, "Ti": {"count": 7, "shortest_Å": 2.54, "mean_Å": 3.02}}, "charge_e": -1.28, "volume_Å³": 20.4, "moment_μB": 0.0, "atoms_near": "Si 1.75 1.61 0.24; Si -1.41 1.33 -1.43; Si 0.29 -0.78 -2.28; Si 0.75 -2.39 -0.32; Ti -0.26 -1.50 2.04; Ti -1.88 1.31 1.33; Si -2.47 -1.13 0.35; Si 2.70 -0.33 1.16; Ti 0.38 1.13 2.77; Ti 1.05 1.82 -2.28; Ti 2.74 -0.76 -1.41; Ti -0.20 3.24 0.07; Ti -1.40 -2.62 -1.67"}, "host_atoms_displaced_over_1_Å_at_the_start": {"Si": 3}, "rise_in_the_cell's_pressure_on_insertion_GPa": 1.25, "estimated_change_at_a_relaxed_volume_eV": {"solution_energy": -0.08, "barrier": 0.0}, "at_the_top": {"neighbours": {"Si": {"count": 6, "shortest_Å": 2.41, "mean_Å": 2.63}, "Ti": {"count": 6, "shortest_Å": 2.87, "mean_Å": 3.1}}, "charge_e": -0.91, "volume_Å³": 21.2, "moment_μB": 0.0}, "moving_most_across_the_top": "the guest", "at_the_end": {"neighbours": {"Si": {"count": 6, "shortest_Å": 2.41, "mean_Å": 2.54}, "Ti": {"count": 6, "shortest_Å": 2.67, "mean_Å": 2.96}}, "charge_e": -1.13, "volume_Å³": 19.7, "moment_μB": 0.0}, "jump_Å": 3.48, "neighbours_left_behind": 9, "other_atoms_that_moved_over_1_Å": ["Si 1.8", "Si 1.5"], "band": [[0.0, 0.0], [0.3, 0.34], [0.9, 0.98], [1.4, 0.03], [1.5, -0.04], [1.8, 0.17], [2.2, 0.67], [2.6, 0.7], [2.9, 1.2], [3.4, 0.79], [3.5, 0.61]], "band's_warnings": ["neb_end_point"], "other_bands'_tops_eV": ["1.20", "1.23", "1.57 (unfinished)"], "moved_with_spin": false, "rise_in_the_cell's_pressure_from_start_to_top_GPa": 0.01}}, {"cell": 1, "solution_energy_eV": {"r²SCAN": -0.19, "PBEsol": -0.04, "RPBE": -0.1}, "barrier_eV": {"r²SCAN": 1.27, "PBEsol": 1.35, "RPBE": 1.2}, "top_over_the_element_eV": {"r²SCAN": 1.08, "PBEsol": 1.31, "RPBE": 1.1}, "end_over_start_eV": {"r²SCAN": 0.62, "PBEsol": 0.74, "RPBE": 0.6}, "log10_of_the_hop's_rate_per_s": {"100 °C": {"r²SCAN": -4.3, "PBEsol": -5.4, "RPBE": -3.3, "spread": 2.1}, "400 °C": {"r²SCAN": 3.6, "PBEsol": 3.0, "RPBE": 4.2, "spread": 1.2}}, "in_r²SCAN": {"start's_distance_from_the_void_Å": 0.4, "at_the_start": {"neighbours": {"Si": {"count": 6, "shortest_Å": 2.35, "mean_Å": 2.51}, "Ti": {"count": 6, "shortest_Å": 2.55, "mean_Å": 2.95}}, "charge_e": -1.23, "volume_Å³": 19.7, "moment_μB": 0.0, "atoms_near": "Si -1.92 1.26 -0.53; Si 0.68 -0.04 -2.37; Si 1.90 1.50 -0.49; Si -0.37 2.26 1.10; Ti -0.45 -2.42 -0.67; Si -1.05 -1.13 2.07; Ti 1.51 0.50 2.08; Si 1.12 -1.97 1.39; Ti 2.43 -1.17 -0.88; Ti 0.01 2.51 -1.86; Ti -2.94 -1.40 0.26; Ti -1.86 0.04 -2.76"}, "host_atoms_displaced_over_1_Å_at_the_start": {}, "rise_in_the_cell's_pressure_on_insertion_GPa": 1.29, "estimated_change_at_a_relaxed_volume_eV": {"solution_energy": -0.06, "barrier": -0.03}, "at_the_top": {"neighbours": {"Si": {"count": 5, "shortest_Å": 2.42, "mean_Å": 2.58}, "Ti": {"count": 8, "shortest_Å": 2.61, "mean_Å": 3.0}}, "charge_e": null, "moment_μB": 0.0}, "moving_most_across_the_top": "Si, 2.7 Å from the guest", "at_the_end": {"neighbours": {"Si": {"count": 5, "shortest_Å": 2.47, "mean_Å": 2.61}, "Ti": {"count": 8, "shortest_Å": 2.68, "mean_Å": 2.96}}, "charge_e": -0.98, "volume_Å³": 21.2, "moment_μB": 0.0}, "jump_Å": 2.22, "neighbours_left_behind": 5, "other_atoms_that_moved_over_1_Å": ["Si 2.1", "Si 1.2"], "band": [[0.0, 0.0], [0.1, 0.12], [0.4, 0.59], [0.9, 0.92], [1.3, 0.95], [1.5, 1.01], [1.9, 1.22], [2.1, 1.26], [2.1, 1.09], [2.2, 0.76], [2.2, 0.58]], "other_bands'_tops_eV": ["1.40 (unfinished)", "1.51 (unfinished)", "2.00 (unfinished)", "2.59 (unfinished)", "2.59 (unfinished)"], "moved_with_spin": false, "rise_in_the_cell's_pressure_from_start_to_top_GPa": 0.29}}, {"cell": 2, "solution_energy_eV": {"r²SCAN": -0.4, "PBEsol": -0.23, "RPBE": -0.27}, "barrier_eV": {"r²SCAN": 1.93, "PBEsol": 1.87}, "top_over_the_element_eV": {"r²SCAN": 1.53, "PBEsol": 1.63, "RPBE": 1.48}, "end_over_start_eV": {"r²SCAN": 1.16, "PBEsol": 1.15, "RPBE": 1.06}, "log10_of_the_hop's_rate_per_s": {"100 °C": {"r²SCAN": -13.2, "PBEsol": -12.3, "RPBE": -10.9, "spread": 2.3}, "400 °C": {"r²SCAN": -1.3, "PBEsol": -0.8, "RPBE": 0.0, "spread": 1.3}}, "in_r²SCAN": {"start's_distance_from_the_void_Å": 0.4, "at_the_start": {"neighbours": {"Si": {"count": 6, "shortest_Å": 2.33, "mean_Å": 2.51}, "Ti": {"count": 7, "shortest_Å": 2.63, "mean_Å": 3.05}}, "charge_e": -1.24, "volume_Å³": 20.0, "moment_μB": 0.0}, "host_atoms_displaced_over_1_Å_at_the_start": {}, "rise_in_the_cell's_pressure_on_insertion_GPa": 1.09, "estimated_change_at_a_relaxed_volume_eV": {"solution_energy": -0.04, "barrier": -0.03}, "at_the_top": {"neighbours": {"Si": {"count": 3, "shortest_Å": 2.37, "mean_Å": 2.4}, "Ti": {"count": 8, "shortest_Å": 2.44, "mean_Å": 2.97}}, "charge_e": -1.28, "volume_Å³": 22.4, "moment_μB": 0.0, "atoms_near": "Si -0.88 -2.17 0.39; Si -0.72 1.27 -1.89; Si 2.30 -0.77 0.19; Ti 1.40 1.06 1.68; Ti -1.65 -0.26 2.05; Ti -0.93 -1.75 -2.08; Ti 1.19 -2.16 1.89; Ti 0.93 2.94 -0.62; Ti -1.39 2.49 1.40; Ti -2.95 0.78 -0.92; Ti 1.60 0.84 -2.66; Si 1.65 -1.77 -2.13; Si 2.93 1.45 -0.55"}, "moving_most_across_the_top": "Si, 2.4 Å from the guest", "at_the_end": {"neighbours": {"Si": {"count": 4, "shortest_Å": 2.41, "mean_Å": 2.58}, "Ti": {"count": 7, "shortest_Å": 2.49, "mean_Å": 2.81}}, "charge_e": -1.49, "volume_Å³": 22.4, "moment_μB": 0.0}, "jump_Å": 2.28, "neighbours_left_behind": 6, "other_atoms_that_moved_over_1_Å": ["Si 2.3", "Si 1.8", "Ti 1.2", "Ti 1.2", "Si 1.2"], "band": [[0.0, 0.0], [0.3, 0.13], [0.5, 0.62], [0.8, 1.29], [1.5, 1.9], [2.2, 1.1], [2.3, 1.13]], "band's_warnings": ["neb_end_point"], "other_bands'_tops_eV": ["2.43", "2.43", "2.43", "2.47", "2.50"], "moved_with_spin": false, "rise_in_the_cell's_pressure_from_start_to_top_GPa": 0.3}}, {"cell": 2, "took_the_site_of_a_host_atom": "Ti", "barrier_eV": {"PBEsol": 1.92, "RPBE": 1.71}, "end_over_start_eV": {"RPBE": -0.05}, "log10_of_the_hop's_rate_per_s": {"100 °C": {"r²SCAN": -10.8, "PBEsol": -13.0, "RPBE": -10.3, "spread": 2.7}, "400 °C": {"r²SCAN": 0.0, "PBEsol": -1.2, "RPBE": 0.3, "spread": 1.5}}, "in_r²SCAN": {"start's_distance_from_the_void_Å": 2.1, "at_the_start": {"neighbours": {"Si": {"count": 5, "shortest_Å": 2.57, "mean_Å": 2.63}, "Ti": {"count": 6, "shortest_Å": 2.64, "mean_Å": 2.93}}, "charge_e": -0.86, "volume_Å³": 21.5, "moment_μB": 0.0, "atoms_near": "Si -1.82 -1.44 -1.10; Si 1.36 0.26 2.23; Si -1.09 1.73 1.67; Si 1.56 -0.86 -1.95; Ti 2.00 -1.66 0.50; Si -1.41 0.74 -2.12; Ti 1.03 1.60 -1.98; Ti -0.69 -2.43 1.25; Ti -2.89 0.61 0.21; Ti -1.12 -0.42 2.96; Ti 2.49 2.01 0.48; Si 0.04 3.30 0.42"}, "host_atoms_displaced_over_1_Å_at_the_start": {"Si": 2, "Ti": 1}, "rise_in_the_cell's_pressure_on_insertion_GPa": 0.94, "estimated_change_at_a_relaxed_volume_eV": {"solution_energy": -0.03, "barrier": -0.1}, "at_the_top": {"neighbours": {"Si": {"count": 5, "shortest_Å": 2.3, "mean_Å": 2.52}, "Ti": {"count": 6, "shortest_Å": 2.57, "mean_Å": 2.95}}, "charge_e": -1.5, "volume_Å³": 21.6, "moment_μB": 0.0, "atoms_near": "Si -1.60 -1.64 0.15; Si 0.88 0.76 2.07; Si -0.35 1.80 -1.54; Si 2.22 -0.78 -0.73; Ti 1.91 1.67 -0.42; Ti -1.93 0.74 1.73; Ti -0.24 -0.83 -2.61; Ti 0.62 -2.83 -0.79; Si -0.28 3.01 0.51; Ti -0.13 -2.10 2.51; Ti 2.55 -1.31 1.82; Si -2.58 2.23 -0.33"}, "moving_most_across_the_top": "the guest", "at_the_end": {"neighbours": {"Si": {"count": 5, "shortest_Å": 2.39, "mean_Å": 2.55}, "Ti": {"count": 7, "shortest_Å": 2.62, "mean_Å": 2.99}}, "charge_e": -1.21, "volume_Å³": 21.2, "moment_μB": 0.0, "cell's_moment_μB": 0.6}, "jump_Å": 2.46, "neighbours_left_behind": 5, "other_atoms_that_moved_over_1_Å": ["Si 2.4", "Si 2.4", "Si 2.3", "Si 2.2"], "band": [[0.0, 0.0], [0.4, 0.26], [0.8, 1.18], [1.1, 1.52], [1.0, 0.94], [1.2, 0.61], [1.1, 1.19], [1.6, 1.81], [2.3, 1.14], [2.5, 0.58], [2.5, -0.14]], "other_bands'_tops_eV": ["2.52 (unfinished)", "2.54 (unfinished)", "2.97 (unfinished)", "3.27 (unfinished)", "3.33 (unfinished)"], "moved_with_spin": false, "rise_in_the_cell's_pressure_from_start_to_top_GPa": 0.95}}, {"cell": 3, "solution_energy_eV": {"r²SCAN": -0.34, "PBEsol": -0.2, "RPBE": -0.28}, "barrier_eV": {"r²SCAN": 1.42, "PBEsol": 1.41, "RPBE": 1.39}, "top_over_the_element_eV": {"r²SCAN": 1.07, "PBEsol": 1.21, "RPBE": 1.11}, "end_over_start_eV": {"r²SCAN": 0.75, "PBEsol": 0.65, "RPBE": 0.74}, "log10_of_the_hop's_rate_per_s": {"100 °C": {"r²SCAN": -6.3, "PBEsol": -6.2, "RPBE": -5.9, "spread": 0.4}, "400 °C": {"r²SCAN": 2.5, "PBEsol": 2.6, "RPBE": 2.7, "spread": 0.2}}, "in_r²SCAN": {"start's_distance_from_the_void_Å": 0.8, "at_the_start": {"neighbours": {"Si": {"count": 4, "shortest_Å": 2.35, "mean_Å": 2.45}, "Ti": {"count": 8, "shortest_Å": 2.53, "mean_Å": 2.86}}, "charge_e": -1.53, "volume_Å³": 21.0, "moment_μB": 0.0}, "host_atoms_displaced_over_1_Å_at_the_start": {"Si": 1}, "rise_in_the_cell's_pressure_on_insertion_GPa": 1.48, "estimated_change_at_a_relaxed_volume_eV": {"solution_energy": -0.08, "barrier": 0.02}, "at_the_top": {"neighbours": {"Si": {"count": 3, "shortest_Å": 2.37, "mean_Å": 2.51}, "Ti": {"count": 7, "shortest_Å": 2.58, "mean_Å": 2.82}}, "charge_e": -1.48, "volume_Å³": 23.3, "moment_μB": 0.0}, "moving_most_across_the_top": "the guest", "at_the_end": {"neighbours": {"Si": {"count": 5, "shortest_Å": 2.44, "mean_Å": 2.55}, "Ti": {"count": 8, "shortest_Å": 2.79, "mean_Å": 3.1}}, "charge_e": -1.01, "volume_Å³": 21.8, "moment_μB": 0.0}, "jump_Å": 3.09, "neighbours_left_behind": 6, "other_atoms_that_moved_over_1_Å": ["Si 1.9", "Si 1.4", "Si 1.3", "Ti 1.1", "Si 1.1", "Ti 1.1", "Ti 1.0"], "band": [[0.0, 0.0], [0.9, 1.04], [1.3, 0.82], [1.5, 1.03], [2.2, 1.39], [2.9, 1.08], [3.1, 0.86]], "other_bands'_tops_eV": ["1.98", "2.03", "1.32 (to no well)", "2.22 (unfinished)", "2.60 (unfinished)"], "moved_with_spin": false, "rise_in_the_cell's_pressure_from_start_to_top_GPa": -0.18}}, {"cell": 3, "barrier_eV": {"RPBE": 0.9}, "end_over_start_eV": {"PBEsol": -0.51, "RPBE": -0.5}, "log10_of_the_hop's_rate_per_s": {"100 °C": {"r²SCAN": -0.1, "PBEsol": -0.1, "RPBE": 0.7, "spread": 0.8}, "400 °C": {"r²SCAN": 6.0, "PBEsol": 5.9, "RPBE": 6.4, "spread": 0.5}}, "in_r²SCAN": {"start's_distance_from_the_void_Å": 0.8, "at_the_start": {"neighbours": {"Si": {"count": 6, "shortest_Å": 2.52, "mean_Å": 2.64}, "Ti": {"count": 6, "shortest_Å": 2.51, "mean_Å": 2.83}}, "charge_e": -0.94, "volume_Å³": 19.4, "moment_μB": 0.0, "cell's_moment_μB": 1.1}, "host_atoms_displaced_over_1_Å_at_the_start": {"Si": 1}, "rise_in_the_cell's_pressure_on_insertion_GPa": 1.31, "estimated_change_at_a_relaxed_volume_eV": {"solution_energy": -0.06, "barrier": -0.01}, "at_the_top": {"neighbours": {"Si": {"count": 6, "shortest_Å": 2.38, "mean_Å": 2.66}, "Ti": {"count": 5, "shortest_Å": 2.46, "mean_Å": 2.85}}, "charge_e": -0.98, "volume_Å³": 19.8, "moment_μB": 0.0}, "moving_most_across_the_top": "the guest", "at_the_end": {"neighbours": {"Si": {"count": 4, "shortest_Å": 2.38, "mean_Å": 2.51}, "Ti": {"count": 9, "shortest_Å": 2.59, "mean_Å": 3.0}}, "charge_e": -1.33, "volume_Å³": 22.3, "moment_μB": 0.0}, "jump_Å": 2.49, "neighbours_left_behind": 6, "other_atoms_that_moved_over_1_Å": ["Si 1.9", "Si 1.5", "Si 1.1"], "band": [[0.0, 0.0], [0.2, 0.15], [0.2, 0.16], [1.0, 0.94], [1.7, 0.35], [1.8, 0.46], [2.0, 0.62], [2.3, 0.36], [2.3, 0.27], [2.5, -0.32], [2.5, -0.76]], "other_bands'_tops_eV": ["0.97", "1.10 (unfinished)", "1.46 (unfinished)", "1.52 (unfinished)", "1.76 (unfinished)"], "moved_with_spin": false, "rise_in_the_cell's_pressure_from_start_to_top_GPa": 0.11}}], "run_times": ["a search for paths on the learned potential PET-MAD-S 1.6 (109 atoms): 6,276 s on 16 vCPUs (Intel Xeon).", "r²SCAN relaxations and elastic bands in our DFT code, for a guest in a void, 14 runs (109 atoms): 31 to 149 s each on one H100.", "searches for saddles and their ends with a learned potential, and not DFT, 7 runs (109 atoms): 40 to 243 s each on one shared H100.", "a search for paths on the learned potential PET-MAD-S 1.6 (109 atoms): 1,180 s on 4 vCPUs (Intel Xeon).", "searches for lower electronic states, and single points in r²SCAN, PBEsol and RPBE, in our DFT code, 8 runs (108 to 109 atoms): 34 to 158 s each on one H100.", "r²SCAN relaxation of an element's crystal in our DFT code (2 atoms): 13 s on 8 vCPUs (AMD EPYC).", "PBEsol relaxation of an element's crystal in our DFT code (2 atoms): 9 s on 8 vCPUs (AMD EPYC).", "RPBE relaxation of an element's crystal in our DFT code (2 atoms): 10 s on 8 vCPUs (AMD EPYC).", "searches for lower electronic states, and single points in r²SCAN, PBEsol and RPBE, in our DFT code, 2 runs (108 atoms): 31 to 33 s each on one H200."]}